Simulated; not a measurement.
{"formula": "MgCo2Sn4", "space_group": "R-3m", "property": "Bader charges", "method": {"name": "r²SCAN, with Bader's analysis of the density", "program": "our DFT code", "known_error": "In our tests on over 100 crystals, our DFT code's and VASP's mean charges of an element differed by 0.01 e in the median, and by about 0.3 e at most, in perchlorates, where our DFT code's match a calculation with all the electrons."}, "notes": ["Sites are numbered by element in the order of the structure's list, and are given only where an element's atoms differ by 0.05 e or more.", "A Bader charge is not an oxidation state: in a salt it's usually smaller, and in an alloy it also counts how the atoms share the space.", "Our own script averages the atoms' charges, and gives any maximum of the density on a bond between two like atoms of a non-metal or metalloid to those atoms.", "Electrons between the atoms, as in an electride, count as an atom's unless the density has a maximum there.", "The values leave out spin–orbit coupling.", "The remaining notes are on the crystal's structure and ground state.", "r²SCAN puts the magnetic metals Cr, Fe and Co too low in energy beside many of their compounds, so one that has been made can seem unstable, most of all where that element is among its competing phases. r²SCAN puts grey tin, the reference for Sn, about 0.1 eV per atom too far below white tin, the metal (against the real difference in Mehl et al., arXiv:2010.07168). So a metal's formation energy can be about 0.1 eV too high for each Sn atom, as our fit to measured intermetallics also finds, with a wide scatter. That changes its energy above the hull only where elemental Sn is a competing phase."], "values": {"mean_charges_e": {"Mg": 1.52, "Co": -0.69, "Sn": -0.03}, "charges_of_unlike_sites_e": {"Sn1": 0.29, "Sn2": -0.36}, "mean_basin_volumes_Å3": {"Mg": 7.3, "Co": 16.2, "Sn": 25.4}}, "structure": {"cell": {"a": 4.248, "c": 27.127}, "sites": [["Mg", "3a", 0, 0, 0], ["Co", "6c", 0, 0, 0.1002], ["Sn", "6c", 0, 0, 0.1996], ["Sn", "6c", 0, 0, 0.3988]], "relaxed_in": "r²SCAN", "starting_structure": "a calculated one from the Alexandria database"}, "ground_state": {"method": "r²SCAN", "program": "our DFT code", "energy_above_hull_meV_per_atom": 72, "magnetic_order": "none"}, "run_times": {"this_property": ["Our DFT code, r²SCAN single point with Bader charges (7 atoms, 722 k-points): 20 s on 4 vCPUs (AMD EPYC)."]}}